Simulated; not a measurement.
{"formula": "Ta4V2Si3C3", "space_group": "C2/c", "property": "Bader charges", "method": {"name": "r²SCAN, with Bader's analysis of the density", "program": "our DFT code", "known_error": "In our tests on over 100 crystals, our DFT code's and VASP's mean charges of an element differed by 0.01 e in the median, and by about 0.3 e at most, in perchlorates, where our DFT code's match a calculation with all the electrons."}, "notes": ["A Bader charge is not an oxidation state: in a salt it's usually smaller, and in an alloy it also counts how the atoms share the space.", "Our own script averages the atoms' charges, and gives any maximum of the density on a bond between two like atoms of a non-metal or metalloid to those atoms.", "Electrons between the atoms, as in an electride, count as an atom's unless the density has a maximum there.", "The values leave out spin–orbit coupling."], "caution": "The crystal's structure or ground state is in some doubt; see the notes after the results.", "values": {"mean_charges_e": {"Ta": 1.49, "V": 1.22, "Si": -0.9, "C": -1.9}, "mean_basin_volumes_Å3": {"Ta": 12.7, "V": 8.9, "Si": 17.4, "C": 11.0}}, "structure": {"cell": {"a": 9.316, "b": 5.386, "c": 12.659, "beta": 104.18}, "sites": [["Ta", "8f", 0.1166, 0.0838, 0.1004], ["Ta", "8f", 0.2168, 0.0833, 0.3996], ["V", "8f", 0.0552, 0.4164, 0.9148], ["Si", "4e", 0, 0.8687, 0.25], ["Si", "8f", 0.143, 0.4402, 0.2505], ["C", "4c", 0.25, 0.25, 0], ["C", "8f", 0.0829, 0.2515, 0.5]], "relaxed_in": "r²SCAN", "starting_structure": "a calculated one from the Open Quantum Materials Database"}, "ground_state": {"method": "r²SCAN", "program": "our DFT code", "energy_above_hull_meV_per_atom": 89, "magnetic_order": "antiferromagnetic", "kind_of_order_is_decided_in_this_method": false}, "notes_on_the_results": {"notes": ["The remaining notes are on the crystal's structure and ground state.", "The magnetic order is undecided, since the lowest states are too close to rank with confidence. DFT often gives a metal weak moments that the real one lacks, so this one's may not be real."]}, "run_times": {"this_property": ["Our DFT code, r²SCAN single point with Bader charges (48 atoms, 144 k-points, spin-polarised): 2.4 min on 16 vCPUs (AMD EPYC)."]}}